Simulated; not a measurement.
{"material": "amorphous SiO₂/largely crystalline HfO₂ with an oxide layer of 75% Ta and 25% P", "family": "dipole layers between amorphous silica and largely crystalline hafnia", "design": {"dopant": "Ta", "codopant": "P", "share": 25}, "added_cations_1e14_per_cm2": {"P": 1.81, "Ta": 5.44}, "method": "Learned potentials made this structure. NEP89 quenched the two films, and PET-MAD relaxed them, and then, with every mass set to 25 u, melted the middle of the stack at 5000 K, held it at 3200 K for 4.5 ps, cooled it to 1400 K in 9 ps and then to 100 K, and relaxed it. r²SCAN at 500 eV (PAW, Γ point, dipole correction) then relaxed it for up to 12 steps, towards 0.12 eV/Å. Atoms tagged 0 stayed where the potentials put them, and those tagged 2 moved as one body. The undoped stacks' and crystalline oxides' values were calculated beforehand in the DFT code, with the same PAW files. A threshold shift is the vacuum step of a blank, which is the same stack with a layer of HfO₂, less this stack's. In trials with P alone, no chain of bonds joined the silica to the hafnia in 3 of 16 cells. The shift of such a cell is that of two separate faces with the oxide between them, and not of a bonded gate stack.", "check_against_measurements": "This method missed its check: for six elements, differences between mean shifts were 0.32 V off, where 0.25 was allowed and predicting no change gives 0.44. That supports a large change's direction, and not its size. The other quantities are unchecked.", "limits": "There is no silicon channel, gate metal or fixed charge, and the layer was put at the interface by hand. The potentials have no explicit long-range electrostatics. PET-MAD's energies favour large dipoles more than r²SCAN's do, so it probably exaggerates differences between layers. The slab's free faces can set its gap. The melt's height is fixed by an assumed volume for each oxide, which the added thickness mostly repeats.", "note": "This is one small glass. Its step scatters from glass to glass by 0.6 to 1.2 V, depending on the layer, so only the mean of many is a prediction. A state's shares are as the DFT code divides it among the atoms, and another division would give other shares.", "zero_of_the_shifts": "The blank only adds HfO₂ to HfO₂, which should shift nothing, yet its vacuum step lies 0.26 ± 0.05 V from that of the stack with no layer, for an unknown cause. So the zero of these shifts is unsure by about that much, and those from the blank were mostly more negative than the measured ones. This layer's mean shift is negative from the blank and positive from the stack with no layer, so the calculation doesn't show which way it moves a threshold.", "threshold_shift_of_all_cells_V": {"mean": -0.209, "standard_error": 0.077, "cells": 125, "mean_from_the_stack_with_no_layer": 0.042}, "r2SCAN": {"vacuum_step_hafnia_less_silica_eV": -1.757, "slab_gap_eV": 4.058, "highest_filled_state_shares": {"O": 0.93, "Si": 0.0, "Hf": 0.02, "Ta": 0.0, "P": 0.05}, "lowest_empty_state_shares": {"O": 0.36, "Si": 0.01, "Hf": 0.06, "Ta": 0.56, "P": 0.0}, "threshold_shift_V": 0.165, "largest_force_left_eV_per_angstrom": 0.061, "dopants": {"P": {"effective_coordination_number": 3.88, "oxygen_bond_angstrom": 1.535, "share_of_its_oxygens_on_Si": 0.0, "share_of_its_oxygens_on_Hf": 0.5}, "Ta": {"effective_coordination_number": 4.71, "oxygen_bond_angstrom": 1.916, "share_of_its_oxygens_on_Si": 0.17, "share_of_its_oxygens_on_Hf": 0.5}}, "Si_O_Si_bridges": 46, "oxygens_on_one_Si": 4, "O_O_bonds": 0}, "structure_from_the_learned_potentials": {"cell_angstrom": [10.5, 10.5, 30.0], "elements": "O O O Si O Si O Si O O O Si Si O Si O Si O O Si O O O Si Si O O O Si Si O Si O Si O Si O Si O Si O O Si O Si O O O O Si O O O O O O O O O O Si O Si O Si O O O O O Si O O O O O Hf O Hf Hf Hf Hf O O O O Hf O O Hf O O Hf O O Hf O O Hf O O O Hf O O O O Hf O Hf Hf O O O Hf O Hf O Hf O Hf O O Hf O O O O O O O O O O Hf Hf O Hf O Hf O O Hf O O O O Ta O O Ta O Ta O O O O O Ta O O Ta O O O P O O O Ta O P", "tags": "0001011001011100000101101101110001101010100110110100101011000011010100011111211122112121222222122211211121212212221112121112222121121121221221121111111111111111111111111111", "positions_angstrom": [[5.747, 2.725, 7.676], [1.735, 3.892, 5.707], [0.318, 4.396, 7.853], [6.247, 3.085, 9.158], [6.294, 5.914, 7.536], [3.647, 4.442, 10.443], [1.002, 4.745, 12.72], [0.259, 4.372, 6.226], [9.318, 0.576, 5.445], [6.425, 5.242, 12.33], [5.131, 6.697, 5.44], [9.82, 8.684, 11.344], [0.839, 5.064, 9.244], [2.345, 4.513, 9.491], [8.843, 1.992, 6.105], [10.344, 5.91, 5.823], [7.461, 5.685, 8.638], [9.013, 8.357, 6.085], [1.593, 8.544, 7.809], [6.671, 8.98, 11.022], [6.5, 4.325, 5.485], [5.776, 9.032, 9.653], [9.971, 10.089, 12.216], [5.953, 2.95, 6.087], [1.561, 8.147, 9.351], [5.981, 7.78, 11.879], [3.918, 0.04, 8.672], [10.269, 4.892, 10.492], [10.218, 5.53, 12.026], [4.292, 8.973, 9.007], [9.634, 3.344, 5.616], [9.035, 6.769, 6.287], [1.346, 0.962, 8.478], [1.726, 3.279, 12.569], [5.713, 2.265, 12.591], [6.416, 5.857, 5.906], [0.428, 8.925, 10.184], [2.049, 9.017, 6.327], [6.708, 1.887, 10.125], [10.226, 0.905, 8.508], [6.905, 6.35, 9.995], [4.352, 7.884, 7.779], [3.193, 3.701, 6.435], [1.087, 6.634, 9.25], [5.862, 6.279, 11.262], [0.735, 9.336, 5.469], [3.053, 8.438, 9.945], [4.305, 5.874, 10.902], [9.304, 1.963, 7.674], [6.832, 1.471, 11.697], [8.743, 6.346, 7.86], [9.842, 10.011, 7.782], [0.602, 2.138, 12.168], [4.4, 3.028, 5.522], [8.274, 8.683, 10.809], [3.531, 5.275, 6.916], [4.921, 3.721, 9.804], [3.053, 3.497, 11.621], [7.236, 1.981, 5.77], [2.794, 10.474, 6.434], [9.833, 9.723, 6.182], [7.792, 6.409, 5.332], [9.861, 1.154, 11.673], [8.398, 1.733, 12.16], [3.943, 6.858, 6.542], [9.819, 1.099, 10.056], [7.516, 4.09, 8.955], [10.195, 7.196, 11.988], [2.828, 7.73, 5.729], [3.059, 2.506, 7.557], [2.815, 0.906, 7.787], [6.523, 10.387, 11.792], [9.78, 1.789, 15.884], [2.686, 0.129, 20.948], [2.865, 9.508, 14.438], [4.003, 2.754, 16.043], [0.5, 5.55, 24.238], [7.118, 10.122, 19.198], [8.284, 2.919, 16.935], [0.754, 0.144, 20.869], [2.251, 8.215, 23.133], [7.499, 5.551, 24.238], [0.495, 9.086, 19.688], [2.599, 5.501, 16.555], [7.5, 6.803, 22.654], [9.123, 0.069, 20.547], [9.249, 8.214, 23.136], [5.787, 2.49, 20.929], [7.497, 4.079, 22.85], [5.746, 2.964, 23.14], [0.498, 9.33, 22.85], [9.248, 4.403, 24.665], [7.5, 0.299, 24.244], [7.497, 1.553, 22.662], [7.413, 10.041, 14.6], [0.499, 0.298, 24.244], [5.754, 9.652, 24.665], [2.249, 4.401, 24.668], [0.442, 3.362, 19.883], [2.19, 6.648, 18.965], [7.502, 9.332, 22.847], [7.612, 4.872, 20.153], [7.277, 6.706, 20.533], [7.25, 1.072, 16.444], [5.744, 1.595, 24.616], [5.193, 5.65, 20.279], [2.247, 6.843, 24.606], [0.558, 7.1, 20.388], [5.749, 6.846, 24.608], [3.998, 5.551, 24.236], [0.707, 1.632, 17.369], [3.996, 4.078, 22.848], [9.247, 9.65, 24.668], [9.25, 1.593, 24.616], [9.162, 10.29, 15.77], [5.236, 4.801, 17.578], [9.056, 9.089, 18.95], [2.246, 1.591, 24.619], [6.004, 4.051, 19.287], [5.746, 4.405, 24.662], [4.019, 7.206, 20.377], [7.632, 7.391, 18.648], [4.525, 8.223, 18.705], [2.247, 2.961, 23.143], [0.499, 6.802, 22.653], [3.999, 6.804, 22.653], [2.251, 9.649, 24.663], [9.29, 2.714, 20.967], [9.251, 6.844, 24.61], [9.799, 0.052, 17.697], [4.486, 0.573, 18.935], [0.499, 1.551, 22.661], [2.276, 7.877, 21.138], [1.904, 8.418, 16.537], [9.247, 2.963, 23.142], [3.768, 1.733, 20.53], [3.996, 1.552, 22.661], [5.752, 8.215, 23.134], [0.214, 5.21, 20.208], [4.001, 0.298, 24.243], [4.004, 9.331, 22.849], [0.941, 1.337, 19.343], [7.749, 1.514, 20.463], [0.499, 4.078, 22.851], [8.054, 4.904, 17.411], [9.093, 7.783, 20.885], [10.164, 7.191, 18.361], [8.612, 6.623, 16.959], [8.948, 5.115, 12.94], [2.187, 2.941, 21.019], [4.544, 2.711, 14.116], [0.362, 9.625, 15.017], [3.551, 3.97, 17.331], [5.311, 0.997, 14.758], [1.782, 3.323, 17.931], [10.339, 6.205, 16.182], [7.815, 3.54, 15.025], [5.632, 9.709, 16.41], [7.36, 5.003, 14.009], [1.991, 0.392, 16.413], [5.743, 8.086, 21.032], [1.391, 6.769, 17.228], [7.648, 6.407, 15.217], [7.242, 2.463, 18.703], [5.368, 4.299, 14.374], [1.861, 9.656, 15.482], [2.627, 2.785, 13.85], [8.559, 8.628, 16.755], [4.075, 3.192, 19.065], [5.498, 9.722, 18.332], [9.825, 3.012, 18.184], [6.379, 0.223, 15.482]]}, "structure_after_r2SCAN": {"cell_angstrom": [10.5, 10.5, 30.0], "elements": "O O O Si O Si O Si O O O Si Si O Si O Si O O Si O O O Si Si O O O Si Si O Si O Si O Si O Si O Si O O Si O Si O O O O Si O O O O O O O O O O Si O Si O Si O O O O O Si O O O O O Hf O Hf Hf Hf Hf O O O O Hf O O Hf O O Hf O O Hf O O Hf O O O Hf O O O O Hf O Hf Hf O O O Hf O Hf O Hf O Hf O O Hf O O O O O O O O O O Hf Hf O Hf O Hf O O Hf O O O O Ta O O Ta O Ta O O O O O Ta O O Ta O O O P O O O Ta O P", "tags": "0001011001011100000101101101110001101010100110110100101011000011010100011111211122112121222222122211211121212212221112121112222121121121221221121111111111111111111111111111", "positions_angstrom": [[5.747, 2.725, 7.676], [1.735, 3.892, 5.707], [0.318, 4.396, 7.853], [6.285, 3.045, 9.15], [6.294, 5.914, 7.536], [3.676, 4.345, 10.46], [1.031, 4.619, 12.734], [0.259, 4.372, 6.226], [9.318, 0.576, 5.445], [6.371, 5.177, 12.387], [5.131, 6.697, 5.44], [9.824, 8.554, 11.356], [0.905, 5.008, 9.236], [2.382, 4.391, 9.495], [8.843, 1.992, 6.105], [10.344, 5.91, 5.823], [7.461, 5.685, 8.638], [9.013, 8.357, 6.085], [1.593, 8.544, 7.809], [6.686, 8.883, 10.994], [6.5, 4.325, 5.485], [5.792, 8.988, 9.63], [9.982, 9.975, 12.221], [5.953, 2.95, 6.087], [1.596, 8.101, 9.343], [5.954, 7.727, 11.872], [3.918, 0.04, 8.672], [10.335, 4.83, 10.469], [10.246, 5.392, 12.02], [4.3, 8.972, 9.003], [9.634, 3.344, 5.616], [9.035, 6.769, 6.287], [1.346, 0.962, 8.478], [1.764, 3.154, 12.586], [5.772, 2.188, 12.443], [6.416, 5.857, 5.906], [0.419, 8.79, 10.192], [2.049, 9.017, 6.327], [6.814, 1.81, 10.035], [10.226, 0.905, 8.508], [6.892, 6.295, 10.019], [4.352, 7.884, 7.779], [3.193, 3.701, 6.435], [1.222, 6.563, 9.218], [5.846, 6.212, 11.291], [0.735, 9.336, 5.469], [3.069, 8.441, 9.949], [4.301, 5.795, 10.898], [9.304, 1.963, 7.674], [6.904, 1.374, 11.601], [8.743, 6.346, 7.86], [9.842, 10.011, 7.782], [0.64, 2.015, 12.169], [4.4, 3.028, 5.522], [8.286, 8.556, 10.807], [3.531, 5.275, 6.916], [4.963, 3.616, 9.858], [3.088, 3.398, 11.643], [7.236, 1.981, 5.77], [2.794, 10.474, 6.434], [9.833, 9.723, 6.182], [7.792, 6.409, 5.332], [9.896, 1.044, 11.677], [8.436, 1.641, 12.14], [3.943, 6.858, 6.542], [9.839, 1.016, 10.062], [7.516, 4.09, 8.955], [10.172, 7.06, 12.02], [2.828, 7.73, 5.729], [3.059, 2.506, 7.557], [2.815, 0.906, 7.787], [6.579, 10.306, 11.73], [9.877, 1.212, 15.695], [2.896, -0.473, 20.761], [2.874, 9.015, 14.066], [4.163, 2.123, 15.92], [0.704, 4.934, 24.086], [7.294, 9.592, 18.98], [8.426, 2.381, 16.748], [0.959, -0.403, 20.7], [2.455, 7.599, 22.981], [7.702, 4.935, 24.086], [0.686, 8.527, 19.551], [2.824, 4.923, 16.43], [7.704, 6.187, 22.502], [9.307, -0.509, 20.386], [9.453, 7.598, 22.984], [5.983, 1.894, 20.775], [7.701, 3.463, 22.698], [5.95, 2.348, 22.988], [0.702, 8.714, 22.698], [9.451, 3.787, 24.513], [7.704, -0.317, 24.092], [7.701, 0.937, 22.51], [7.53, 9.56, 14.406], [0.703, -0.318, 24.092], [5.957, 9.036, 24.514], [2.453, 3.785, 24.516], [0.625, 2.774, 19.686], [2.428, 6.217, 18.755], [7.706, 8.716, 22.695], [7.766, 4.284, 20.07], [7.466, 6.135, 20.395], [7.293, 0.569, 16.277], [5.948, 0.979, 24.464], [5.374, 5.172, 19.997], [2.451, 6.227, 24.454], [0.777, 6.544, 20.22], [5.953, 6.23, 24.456], [4.202, 4.935, 24.084], [0.854, 1.054, 17.161], [4.199, 3.462, 22.696], [9.451, 9.034, 24.516], [9.454, 0.977, 24.464], [9.263, 9.715, 15.588], [5.481, 4.118, 17.389], [9.247, 8.548, 18.794], [2.45, 0.975, 24.467], [6.177, 3.474, 19.165], [5.95, 3.789, 24.51], [4.237, 6.742, 20.156], [7.889, 6.804, 18.533], [4.8, 7.795, 18.512], [2.451, 2.345, 22.991], [0.702, 6.186, 22.501], [4.203, 6.188, 22.501], [2.455, 9.033, 24.511], [9.495, 2.131, 20.799], [9.455, 6.228, 24.458], [9.956, -0.513, 17.509], [4.664, 0.107, 18.702], [0.702, 0.935, 22.509], [2.488, 7.292, 20.987], [2.129, 7.817, 16.201], [9.451, 2.347, 22.99], [3.952, 1.151, 20.372], [4.2, 0.936, 22.509], [5.956, 7.599, 22.982], [0.526, 4.651, 19.889], [4.205, -0.318, 24.092], [4.207, 8.715, 22.698], [1.123, 0.744, 19.137], [7.943, 0.942, 20.297], [0.703, 3.462, 22.699], [8.287, 4.36, 17.294], [9.311, 7.178, 20.749], [10.395, 6.691, 18.173], [8.832, 6.078, 16.857], [8.956, 4.851, 12.837], [2.342, 2.302, 20.87], [4.602, 2.392, 14.0], [0.423, 8.973, 14.833], [3.742, 3.378, 17.194], [5.521, 0.627, 14.402], [1.964, 2.713, 17.745], [10.537, 5.63, 16.035], [7.88, 3.104, 14.888], [5.633, 9.281, 16.085], [7.4, 4.624, 13.936], [2.076, -0.208, 16.145], [5.959, 7.533, 20.892], [1.606, 6.231, 17.024], [7.736, 5.941, 15.18], [7.438, 1.915, 18.55], [5.398, 3.956, 14.391], [1.951, 9.074, 15.19], [2.659, 2.592, 13.844], [8.67, 8.085, 16.616], [4.213, 2.701, 18.983], [5.694, 9.302, 18.032], [9.99, 2.417, 17.996], [6.459, -0.217, 15.217]]}, "run_times": ["melt and quench of 2 cells with the learned potential PET-MAD, 64 runs (172 atoms): 3,131 to 8,071 s each on 4 vCPUs (AMD EPYC).", "r²SCAN relaxation, 128 runs (172 atoms): 114 to 1,486 s each on 16 vCPUs (AMD EPYC, Intel Xeon).", "HSE06 single point, 4 runs (172 atoms): 612 to 1,026 s each on 16 vCPUs (AMD EPYC, Intel Xeon)."]}